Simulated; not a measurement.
{"formula": "NaLi2ScBr6", "space_group": "C2", "property": "spin–orbit splittings at the band edges", "method": {"name": "r²SCAN with spin–orbit coupling", "program": "our DFT code", "known_error": "In our tests on 11 semiconductors with no atom heavier than tellurium, r²SCAN's split-off energies were typically 5% under the measured ones (in Carrier and Wei, arXiv:cond-mat/0403409), while its gaps are usually too narrow, and its spin splittings have had only one test against measurement (Sakano et al., arXiv:1205.3005)."}, "notes": ["The bands, and so the gap, were made self-consistent with spin–orbit coupling, with no atom moved.", "Coordinates of k are in the reciprocal axes of the conventional cell.", "The remaining notes are on the crystal's structure and ground state.", "The gap of a halide in r²SCAN+rVV10 is typically 25 to 35% too narrow, by our tests."], "caution": "Some of these results are doubtful; see the notes after them.", "values": {"r²SCAN_gap_without_the_coupling_eV": 3.63, "r²SCAN_gap_with_the_coupling_eV": 3.46, "valence_top_at": "Γ", "conduction_bottom_at": "zone-boundary point k = (0.5, 0.5, −0.5)", "valence_spin_splitting_meV": 0, "valence_spin_splitting_coefficient_α_eV_Å": 0.05, "conduction_spin_splitting_meV": 0, "conduction_spin_splitting_coefficient_α_eV_Å": "under 0.05"}, "structure": {"cell": {"a": 6.712, "b": 11.621, "c": 7.089, "beta": 108.9}, "sites": [["Na", "2a", 0, 0, 0], ["Li", "2b", 0, 0.5032, 0.5], ["Li", "2b", 0, 0.8389, 0.5], ["Sc", "2b", 0, 0.1702, 0.5], ["Br", "4c", 0.2406, 0.0086, 0.7274], ["Br", "4c", 0.2392, 0.3325, 0.7249], ["Br", "4c", 0.2485, 0.1707, 0.2755]], "relaxed_in": "r²SCAN+rVV10", "starting_structure": "a calculated one, made by putting other elements into a structure from the Materials Project or the Crystallography Open Database and relaxing it with the learned potential PET-OMat"}, "ground_state": {"method": "r²SCAN+rVV10", "program": "our DFT code", "energy_above_hull_meV_per_atom": 4, "magnetic_order": "none"}, "repeats": [{"of": "a study of the band edges with spin–orbit coupling", "report": ["VASP calculated the crystal again in r²SCAN with spin–orbit coupling, self-consistently and with no atom moved. VASP's levels were taken at the k-points of our DFT code's edges. The bands without the coupling are our DFT code's, and so is the finding of which levels have opposed spins.", "Band gap with the coupling: 3.47 eV, indirect, from Γ to the zone-boundary point k = (0.5, 0.5, −0.5). At the valence edge's k-point the direct gap is only 95 meV wider. Here k is in the reciprocal axes of the conventional cell.", "Without the coupling, the valence edge at Γ has three levels within 172 meV. With it, the second pair of levels there lies 104 meV lower than the first, and the third 346 meV lower. The closest fit to one threefold level has a split-off energy of 255 meV. That doesn't count as a value, since without the coupling another level lies only 84 meV beyond them, and may be among those pairs.", "Without the coupling, the conduction edge at the zone-boundary point k = (0.5, 0.5, −0.5) has three levels within 209 meV. With it, the second pair of levels there lies 126 meV higher than the first, and the third 212 meV higher. The closest fit to one threefold level has a split-off energy of 35 meV. That doesn't count as a value, since unrelated levels can fit so small an energy by chance.", "Spins at the valence edge: the band's two branches lie within 1 meV of each other. Near Γ they part by 2αk, with a linear coefficient α of 0.05 eV Å along [1 0 0] and next to nothing across it.", "Spins at the conduction edge: the band's two branches lie within 1 meV of each other. Near the zone-boundary point k = (0.5, 0.5, −0.5) they have no splitting that is linear in k, or one with a coefficient under 0.05 eV Å."]}], "notes_on_the_results": {"notes": ["Without the coupling, the valence edge at Γ has three levels within 172 meV. With it, the second pair of levels there lies 104 meV lower than the first, and the third 346 meV lower. The closest fit to one threefold level has a split-off energy of 255 meV. That doesn't count as a value, since without the coupling another level lies only 84 meV beyond them, and may be among those pairs.", "Without the coupling, the conduction edge at the zone-boundary point k = (0.5, 0.5, −0.5) has three levels within 209 meV. With it, the second pair of levels there lies 127 meV higher than the first, and the third 213 meV higher. The closest fit to one threefold level has a split-off energy of 38 meV. That doesn't count as a value, since unrelated levels can fit so small an energy by chance.", "Spins at the valence edge: the band's two branches lie within 1 meV of each other. Near Γ they part by 2αk, with a linear coefficient α of 0.05 eV Å along [1 0 0] and next to nothing across it. The spins keep mostly to one axis, along [1 0 3]. Their component along it makes up 100% of their squared length, with each direction of k weighted by its splitting squared. Rashba's pattern makes up 50% of the spins' squared length, with the same weights.", "Spins at the conduction edge: the band's two branches lie within 1 meV of each other. Near the zone-boundary point k = (0.5, 0.5, −0.5) they have no splitting that is linear in k, or one with a coefficient under 0.05 eV Å."]}, "run_times": {"this_property": ["Our DFT code, r²SCAN single point, 2 runs (10 atoms): 6 s (32 k-points) and 15 s (160 k-points) on 4 vCPUs (AMD EPYC).", "Our DFT code, r²SCAN single point with band energies (10 atoms, 32 k-points, bands at 83 k-points): 8 s on 16 vCPUs (AMD EPYC).", "Our DFT code, r²SCAN single point with band energies (10 atoms, 32 k-points, bands at 17 k-points): 11 s on 4 vCPUs (AMD EPYC).", "Our DFT code, r²SCAN+SOC single point with band energies (10 atoms, 32 k-points, with a search for the band edges over many further k-points): 21 s on 16 vCPUs (AMD EPYC).", "Together these used 9.9 vCPU-minutes."]}}